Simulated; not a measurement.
{"formula": "CrF3", "space_group": "R-3c", "property": "magnetic ordering temperature, exchange couplings and magnons", "method": {"name": "r²SCAN+U (U = 1 eV on Cr) fit to collinear orders' energies, with a classical Monte Carlo", "program": "The DFT code and UppASD 6.0.2", "known_error": "On oxides and fluorides with a U it was mostly too low, and came within a quarter of the measured ordering temperature for 7 of 9 in our first test but only 1 of 11 in a second, where it gave 0.1 to 2 times the measured one, and it was far too high for a ferromagnetic iodide."}, "notes": ["The couplings are from the energies of collinear orders, with the relaxed crystal held. 15 runs were made, in cells of up to 32 atoms. The k-meshes have 32 to 100 points.", "The magnons are from linear spin-wave theory without anisotropy.", "The Curie–Weiss temperature is much rougher than an ordering temperature, and can have the wrong sign where couplings compete.", "A coupling's neighbours are the number of such pairs that an atom of its first site has, on average.", "With the same couplings, quantum spins S would have mean-field and Curie–Weiss temperatures (S + 1)/S times as large as these classical ones.", "With a U the couplings and magnons may still be too strong. Classical spins order too low, which can hide that in the temperature.", "The remaining notes are on the crystal's structure and ground state.", "In our tests on five chlorides and bromides, the gap in r²SCAN with a U was up to 1.5 eV too narrow. We have tested no fluoride, whose gap may be several eV too narrow.", "r²SCAN+U can choose the wrong magnetic order, or give one to a crystal that really has none."], "caution": "The crystal's structure or ground state is in some doubt; see the notes after the results.", "values": {"neel_temperature_K": 23, "mean_field_temperature_K": 31, "curie_weiss_temperature_K": -24, "model_keeps_the_order": true, "magnon_bandwidth_meV": 5.7, "fastest_magnon_speed_km_per_s": 1.8, "mean_spins_with_what_they_induce_μB": {"Cr": 3.0}, "chief_couplings": [{"pair": "Cr–Cr", "distance_Å": 3.6, "neighbours": 6, "spins": "opposed", "J_meV": -1.19}, {"pair": "Cr–Cr", "distance_Å": 4.92, "neighbours": 6, "spins": "parallel", "J_meV": 0.05}, {"pair": "Cr–Cr", "distance_Å": 5.26, "neighbours": 6, "spins": "parallel", "J_meV": 0.02}, {"pair": "Cr–Cr", "distance_Å": 6.1, "neighbours": 6, "spins": "opposed", "J_meV": 0.0}, {"pair": "Cr–Cr", "distance_Å": 7.2, "neighbours": 6, "spins": "parallel", "J_meV": 0.07}]}, "measured": ["The measured magnetic order is antiferromagnetic, in a G-type pattern, by neutron diffraction (Wollan et al., Physical Review, 1958).", "A real order can be non-collinear, or repeat over a longer distance than any of the few arrangements that are calculated.", "Measured: Curie-Weiss temperature -124 K.", "Measured: Néel temperature 69.8 K (VF3 type, canted antiferromagnet)."], "structure": {"cell": {"a": 4.918, "c": 13.295}, "sites": [["Cr", "6b", 0, 0, 0], ["F", "18e", 0.3688, 0, 0.25]], "relaxed_in": "r²SCAN+U (U = 1 eV on Cr)", "starting_structure": "a measured one from the Crystallography Open Database"}, "ground_state": {"method": "r²SCAN+U", "program": "dft", "energy_above_hull_meV_per_atom": 0, "magnetic_order": "antiferromagnetic"}, "notes_on_the_results": {"notes": ["They are fitted to E = −Σ J e·e over pairs of unit vectors, so a positive J favours parallel spins. There are 6 couplings, out to 7.2 Å, which take in those of longer bonds. Of the couplings, 1 is too small to tell from none, and taken as none. The fit misses the energies by 0.00 meV per spin, where those energies span 7.2 meV per spin.", "All of one atom's couplings add up to: Cr +7.98 meV. In such a sum each counts as positive where it favours this order. In the model, parallel spins lie 7.1 meV per spin above this order, with the structure held.", "In the model this order is stable against every small turn, so no spiral, canting or other order lies lower.", "The remaining notes are on the crystal's structure and ground state.", "In rougher runs, whose k-points may differ, another magnetic order has nearly the lowest one's energy, and a gap in r²SCAN+U that is about 0.5 eV narrower."]}, "run_times": {"this_property": ["r²SCAN+U single point, 9 runs (spin-polarised): from 5 s (8 atoms, 100 k-points) to 55 s (16 atoms, 64 k-points) on 4 vCPUs, summing to 2.4 min.", "r²SCAN+U single point, 6 runs (32 atoms, spin-polarised): from 9 s to 17 s (both of those: 36 k-points) on 16 vCPUs (AMD EPYC), summing to 75 s.", "UppASD, classical Heisenberg Monte Carlo temperature scan with the model's ground state and spin waves (2 spins and 30 couplings per cell, supercells of some thousands of spins): 27 s on 16 vCPUs (AMD EPYC).", "Together these used 37 vCPU-minutes."]}}